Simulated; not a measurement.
{"subject": "Segregation of Cu in place of Mo to the (112)[1-10] symmetric tilt boundary of MoSi2 (C11b)", "series": ["Guests in place of Mo at the (112)[1-10] symmetric tilt boundary of MoSi2 (C11b), in which the guest changes", "Cu in place of Mo at the grain boundaries of MoSi2 (C11b), in which the boundary changes"], "method": "Plane-wave PAW r²SCAN, at a cutoff of 450 eV, with no spin–orbit coupling, zero-point energy or entropy. The periodic cell has 168 sites and one guest for every 0.82 nm² of the boundary, 9.1 Å from its images. Its size is fixed, and its second boundary, whose atoms are held, is 14.1 Å away. The learned potential PET-MAD proposed forms at the boundary from 24 starts. r²SCAN relaxed 2 of those forms, mostly the likeliest to be lowest. The perfect crystal, in a cell of 81 sites, was searched likewise. Throughout, the perfect crystal included, the guest replaces one Mo atom. It may prefer another sort of site, which isn't compared here. A guest beside a vacancy wasn't tried, and a large one may lie lower there. Relaxations ran to 0.015 eV/Å, looser than the program's default, on 5 k-points with a Gaussian smearing of 0.25 eV. Each energy is a single point on 24 k-points, at a smearing of 0.15 eV, with a search for lower electronic states, extrapolated to no smearing. In those the program solves a few k-points and interpolates to the rest, which isn't its default, and the search's trials take a coarser mesh. The other cells' meshes are about as dense. The other methods are such single points on r²SCAN's lowest structures, scaled to their own volume of MoSi2: PBEsol (360 eV, lengths × 0.9978) and RPBE (360 eV, lengths × 1.0101). Neighbours are an element's atoms up to 1.25 times as far as its nearest. A Bader charge is left out where the program warned that the basins are ill-defined. A segregation energy is a form's energy less that of the guest's lowest form in the perfect crystal, so a negative one means that the boundary binds it. The perfect crystal's lowest form was also relaxed in r²SCAN in a cell of 432 sites. That changes its lowest energy by -0.04 eV in r²SCAN, -0.04 eV in PBEsol and -0.03 eV in RPBE, and the segregation energies count from there. Whether the guest would dissolve or precipitate isn't tested.", "known_errors": "In our tests on 6 cases in conducting compounds, twice the area moved the lowest segregation energy by 0.03 eV on average (3% of the mean size, and at most 0.05 eV), and the change in the work of separation by 0.02 eV on average (2% of the mean size, and at most 0.03 eV). Harder searches on other potentials found a form over 0.05 eV lower, in the bulk or at the boundary, in 1 of 20 random cases, and on the faces in 1 of 20. The wider cells were of NiAl, RuAl and TiN, the searches were in those, ZrN and TaN, and neither had a silicide or an antisite. In MoSi2 and WSi2 a defect's energy can converge slowly with the cell's size. So a weak binding's sign may differ at a lower coverage. ", "lab_check": "Too few measurements could be compared to pass or fail our segregation energies in conducting compounds. Against the only one, a loosely measured free energy in NiAl, r²SCAN bound the guest too strongly, by 438% of the measured size.", "clean_boundary": {"method": "r²SCAN", "crystal": "C11b", "disorientation_deg": 60.05, "energy_J_m2": 1.623, "excess_volume_A": 0.39, "work_of_separation_J_m2": 3.45, "roomiest_hole_radius_A": 2.3, "roomiest_hole_radius_in_the_bulk_A": 1.73, "repeat_in_coincidence_cells": 1, "found_by": "A search of 1,605 trials on interatomic potentials, ranked by the learned PET-MAD, varied the grains' slide, the boundary's number of atoms and its repeat, at the crystal's composition. r²SCAN relaxed the lowest candidates, and this is the lowest of those that ended soundly, or the simplest that ties with it."}, "in_the_perfect_crystal": [{"form": "in place of Mo", "r²SCAN": {"site_without_the_guest": {"neighbours": "10 Si at a mean 2.60 Å and 4 Mo at a mean 3.20 Å", "Voronoi_volume_A3": 13.3}, "guest_to_neighbours_A": {"Si": [2.61, 2.61, 2.62, 2.62, 2.62, 2.62, 2.62, 2.62, 2.65, 2.65], "Mo": [3.22, 3.22, 3.23, 3.23]}, "guest_Voronoi_volume_A3": 13.6, "largest_move_of_the_host_A": 0.03, "guest_Bader_charge_e": 0.01}}], "at_the_boundary": [{"form": "in place of Mo, 2.2 Å from the plane (the tightest site)", "such_places_per_nm2": 9.78, "r²SCAN": {"site_without_the_guest": {"neighbours": "9 Si at a mean 2.59 Å and 4 Mo at a mean 3.27 Å", "Voronoi_volume_A3": 14.5}, "guest_to_neighbours_A": {"Si": [2.45, 2.46, 2.48, 2.48, 2.65, 2.65, 2.67, 2.67, 2.76], "Mo": [2.97, 2.98, 3.62, 3.62]}, "guest_Voronoi_volume_A3": 14.1, "largest_move_of_the_host_A": 0.19, "guest_Bader_charge_e": -0.09, "segregation_energy_eV": -0.61}}, {"form": "in place of Mo, on the plane (the roomiest site)", "such_places_per_nm2": 4.89, "r²SCAN": {"site_without_the_guest": {"neighbours": "10 Si at a mean 2.69 Å and 4 Mo at a mean 3.37 Å", "Voronoi_volume_A3": 15.6}, "guest_off_that_site_A": 0.49, "guest_to_neighbours_A": {"Si": [2.5, 2.5, 2.51, 2.51, 2.79, 2.79, 2.84, 2.84], "Mo": [3.06, 3.06, 3.72, 3.72]}, "guest_Voronoi_volume_A3": 16.0, "largest_move_of_the_host_A": 0.11, "segregation_energy_eV": -0.25}}], "lowest_form": {"segregation_energy_eV": {"r²SCAN": -0.61, "PBEsol": -0.51, "RPBE": -0.46}, "agreement": "The methods agree on the sign. In r²SCAN, PBEsol and RPBE the boundary binds the guest. They span 0.15 eV, or 25% of the largest."}, "cohesion": {"method": "The cell is parted at the weakest cut that was found for the clean boundary (others may be as weak) by 13 Å of vacuum, with a dipole correction, and relaxed. The change in the work of separation is the guest's energy on the faces less that in its lowest form at the boundary (Rice and Wang's measure), so a positive one strengthens it and a negative one embrittles it. This is ideal brittle parting, with no plasticity, and it matters only as far as the guest gathers there. r²SCAN relaxed 1 of the potential's forms on the faces.", "lab_check": "Too few measurements could be compared to pass or fail our changes to cohesion in conducting compounds. r²SCAN had the right sign for 0 of 2 guests that mechanical tests find to strengthen NiAl's boundaries, or for 2 of 2 with the guest left where the cut finds it. No other compound was checked.", "with_the_guest_in_its_lowest_form_on_or_just_under_either_face": {"form": "in place of Mo, 1.0 Å beneath the outermost plane of a face that ends in Si, though open to the vacuum", "r²SCAN": {"site_without_the_guest": {"neighbours": "7 Si at a mean 2.55 Å and 2 Mo at a mean 3.15 Å"}, "guest_to_neighbours_A": {"Si": [2.38, 2.5, 2.5, 2.52, 2.52, 2.61, 2.61], "Mo": [2.95, 2.95]}, "largest_move_of_the_host_A": 0.15, "guest_Bader_charge_e": -0.18, "change_in_work_function_eV": 0.12, "segregation_energy_eV": -2.72}, "change_in_work_of_separation_eV_per_guest": {"r²SCAN": -2.11, "PBEsol": -2.12, "RPBE": -1.97}, "at_this_coverage": {"r²SCAN": {"J_m2": -0.41, "percent_of_the_clean_work": -12.0}}, "agreement": "The methods agree on the sign. In r²SCAN, PBEsol and RPBE it lowers the work of separation of the boundary. They span 0.15 eV, or 7% of the largest."}, "with_the_guest_left_where_that_cut_finds_it": "the same form"}, "structure": {"about": "The lowest form at the boundary, relaxed in r²SCAN, in Å, from the guest outwards. The boundary is normal to z.", "cell": [[9.056, 0.0, 0.0], [4.528, 9.035, 0.0], [0.0, 0.0, 28.2]], "atoms": "Cu 0.00 0.00 0.00; Si 0.00 -2.13 -1.21; Si 0.00 0.12 -2.45; Si 0.00 2.19 1.17; Si 0.00 -2.15 1.25; Si -2.28 1.30 -0.33; Si 2.28 1.30 -0.33; Si -2.30 -0.86 1.05; Si 2.31 -0.86 1.05; Si 0.00 2.49 -1.19; Mo -2.24 -0.95 -1.71; Mo 2.25 -0.95 -1.71; Mo -2.35 1.38 2.38; Mo 2.35 1.38 2.38; Si -2.26 -3.21 -0.35; Si 2.27 -3.21 -0.35; Si -2.27 1.30 -3.03; Si 2.27 1.30 -3.03; Si 0.00 -2.13 3.52; Si 0.00 2.36 3.45; Mo 0.00 -2.10 -3.71; Mo 0.00 -4.33 0.18; Mo 0.00 2.41 -3.68; Si -2.25 3.64 1.07; Si 2.26 3.64 1.06; Si -2.27 -0.85 3.73; Si 2.27 -0.85 3.73; Mo -2.25 3.54 -1.70; Mo 2.26 3.54 -1.70; Mo -2.25 -3.15 2.36; Mo 2.26 -3.15 2.36; Mo 4.53 0.17 0.17; Mo 0.00 0.18 4.57; Si -2.26 -3.21 -3.03; Si 2.27 -3.21 -3.03; Si 0.00 -4.37 -2.37; Si -2.26 -0.98 -4.33; Si 2.27 -0.98 -4.33; Si 0.00 0.17 -5.04; Si 4.53 0.17 -2.36; Si -4.53 -2.09 -1.16; Si -4.53 -2.16 1.26; Si 4.53 2.38 1.25; Si 4.53 2.43 -1.17; Si -2.26 3.66 3.72; Si 2.27 3.66 3.72; Si -2.27 1.31 5.13; Si 2.27 1.31 5.13; Si -2.26 3.54 -4.33; Si 2.27 3.54 -4.33; Si -4.53 -2.13 3.52; Mo -4.53 -2.09 -3.68; Mo -2.26 1.30 -5.63; Mo 2.27 1.30 -5.63; Si 4.53 2.36 3.52; Mo -4.53 -4.36 0.19; Si 0.00 -2.09 5.94; Mo 0.00 -4.33 4.58; Mo 4.53 2.43 -3.70; Si 0.00 2.43 5.92; Si -2.26 -3.21 5.12; Si 2.26 -3.21 5.12; Mo 4.53 0.17 4.59; Si 0.00 -4.35 -5.03; Si 0.00 -2.12 -6.32; Si -4.53 -4.34 -2.35; Si 0.00 2.41 -6.31; Si 4.53 0.18 -5.02; Mo -2.27 -3.22 -5.62; Mo 2.27 -3.22 -5.62; Mo -2.26 -0.95 6.47; Mo 2.27 -0.95 6.47; Si 0.00 0.17 7.12; Si -2.26 -0.96 -6.98; Si 2.27 -0.96 -6.98; Mo 0.00 0.16 -7.63; Mo -2.26 3.57 6.46; Mo 2.26 3.57 6.46; Si -4.53 -2.09 5.94; Mo -4.53 -4.34 4.56; Si 4.53 2.43 5.94; Si -4.53 -4.34 -5.02; Si -4.53 -2.11 -6.31; Si 4.53 2.41 -6.31; Si -2.26 3.56 -6.98; Si 2.27 3.56 -6.98; Si -2.26 1.32 7.79; Si 2.27 1.32 7.79; Si 0.00 -4.35 7.12; Si 4.53 0.17 7.13; Si -2.26 1.30 -8.17; Si 2.27 1.30 -8.17; Mo 0.00 -2.09 8.46; Si -2.26 -3.20 7.79; Si 2.27 -3.20 7.79; Mo 0.00 -4.36 -7.63; Mo 0.00 2.43 8.46; Mo 4.53 0.16 -7.62; Si -2.26 -3.22 -8.17; Si 2.27 -3.22 -8.17; Si 0.00 -2.10 -8.98; Si 0.00 2.42 -8.98; Si -2.26 -0.97 9.08; Si 2.27 -0.97 9.08; Si -4.53 -4.35 7.11; Si 0.00 0.18 9.77; Mo -4.52 -2.09 8.46; Mo -2.26 -0.97 -9.52; Mo 2.27 -0.97 -9.52; Mo -4.52 -4.36 -7.62; Mo 4.53 2.43 8.46; Si -2.26 3.55 9.08; Si 2.27 3.55 9.08; Si -4.52 -2.10 -8.98; Si 4.53 2.42 -8.98; Si 0.00 0.08 -10.38; Mo -2.26 3.55 -9.52; Mo 2.27 3.55 -9.52; Si 0.00 -4.34 9.77; Mo -2.26 1.30 10.39; Mo 2.27 1.30 10.39; Si 4.53 0.18 9.77; Si -2.26 1.36 -10.59; Si 2.27 1.36 -10.59; Mo -2.26 -3.22 10.39; Mo 2.27 -3.22 10.39; Si 0.00 -2.10 11.06; Si -2.26 -3.16 -10.59; Si 2.27 -3.16 -10.59; Si 0.00 -4.44 -10.38; Si 0.00 2.41 11.06; Si 4.53 0.08 -10.38; Si -4.52 -4.34 9.77; Mo 0.00 -2.14 -11.72; Mo 0.00 2.38 -11.72; Si -2.26 -0.95 11.73; Si 2.27 -0.95 11.73; Si -4.52 -2.10 11.06; Si -4.52 -4.44 -10.38; Si 4.53 2.41 11.06; Mo 0.00 0.17 12.38; Si -2.26 3.56 11.73; Si 2.27 3.56 11.73; Mo -4.52 -2.14 -11.72; Mo 4.53 2.38 -11.72; Si 0.00 0.08 -13.07; Si -2.26 1.36 -12.85; Si 2.27 1.36 -12.85; Mo 0.00 -4.35 12.39; Si -2.26 1.30 12.92; Si 2.27 1.30 12.92; Mo 4.53 0.17 12.39; Si -2.26 -3.16 -12.85; Si 2.27 -3.16 -12.85; Si -2.26 -3.22 12.92; Si 2.27 -3.22 12.92; Si 0.00 -4.44 -13.07; Si 4.53 0.08 -13.07; Mo -4.52 -4.35 12.38; Si 0.00 -2.10 13.73; Si 0.00 2.42 13.73; Mo -2.26 -0.96 -13.93; Mo 2.27 -0.96 -13.93; Si -4.52 -4.44 -13.07; Mo -2.26 3.55 -13.93; Mo 2.27 3.55 -13.93; Si -4.52 -2.10 13.73; Si 4.53 2.42 13.73"}, "run_times": ["relaxations with the learned potential PET-MAD, which propose the guest's sites, 3 runs (81 to 168 atoms): 60 to 200 s each on 16 vCPUs (AMD EPYC).", "r²SCAN relaxation, 10 runs (81 to 168 atoms): 65 to 536 s each on 8 vCPUs (AMD EPYC, Intel Xeon).", "r²SCAN single point, with a search for lower electronic states, in the DFT code, 4 runs (81 atoms): 231 to 467 s each on 8 vCPUs (AMD EPYC, Intel Xeon).", "PBEsol stresses of the perfect crystal, for its lattice, in the DFT code (3 atoms): 20 s on 16 vCPUs (AMD EPYC).", "PBEsol single point, with a search for lower electronic states, in the DFT code, 4 runs (81 atoms): 82 to 170 s each on 8 vCPUs (AMD EPYC).", "RPBE stresses of the perfect crystal, for its lattice, in the DFT code (3 atoms): 19 s on 16 vCPUs (AMD EPYC).", "RPBE single point, with a search for lower electronic states, in the DFT code, 4 runs (81 atoms): 97 to 135 s each on 8 vCPUs (AMD EPYC).", "r²SCAN single point, with a search for lower electronic states, in the DFT code, 4 runs (168 atoms): 40 to 59 s each on one H200.", "PBEsol single point, with a search for lower electronic states, in the DFT code, 3 runs (168 atoms): 27 to 29 s each on one H200.", "PBEsol single point, with a search for lower electronic states, in the DFT code, 3 runs (168 to 432 atoms): 26 to 38 s each on one H100.", "RPBE single point, with a search for lower electronic states, in the DFT code, 3 runs (168 atoms): 25 to 27 s each on one H200.", "r²SCAN single point, with a search for lower electronic states, in the DFT code, 3 runs (168 to 432 atoms): 58 to 69 s each on one H100.", "RPBE single point, with a search for lower electronic states, in the DFT code, 3 runs (168 to 432 atoms): 32 to 33 s each on one H100.", "rev-vdW-DF2 stresses of the perfect crystal, for its lattice, in the DFT code (3 atoms): 36 s on 16 vCPUs (Intel Xeon).", "rev-vdW-DF2 single point, with a search for lower electronic states, in the DFT code, 2 runs (81 atoms): 104 to 126 s each on 8 vCPUs (AMD EPYC).", "r²SCAN relaxation (432 atoms): 20 s on one H100.", "rev-vdW-DF2 single point, with a search for lower electronic states, in the DFT code, 2 runs (432 atoms): 35 to 36 s each on one H100."]}